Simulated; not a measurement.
{"film": "amorphous In–Ga–Zn oxide (In:Ga:Zn = 1:4:1)", "defect": "an oxygen vacancy", "method": "Plane-wave PAW DFT in VASP 6.6.1, with the potentials In_d, Ga_d_GW, Zn, O and H, at 450 eV, in a periodic amorphous cell of about 72 metal atoms, made self-consistent at the one k-point (¼, ¼, ¼). Each run begins with a rough one in PBEsol, which in a charged cell gives a BRMIX warning, as it starts from neutral atoms. Every run is a single point at a structure that r²SCAN relaxed in our DFT code, in a cell that a learned potential had quenched. A defect's structure is a minimum from a search about one site. It needn't be the lowest there, nor its charge the stable one. The cell has one defect for about 100 O, and a uniform background cancels any charge. Its O are matched to the perfect film's by the least movement, which also names any vacant site, and a distance from the defect is from the nearest of that site and its H. r²SCAN and LAK are meta-GGAs, and HSE06 is a screened hybrid. A shift is a core electron's binding energy, as XPS sees it, less its element's mean in the perfect cell. An initial-state shift has no hole, and is that of the depth of r²SCAN's 1s level, for the metals too. A shift with the hole comes from the cost in total energy of taking an electron from one atom's O 1s, In 3d, Ga 2p or Zn 2p shell and out of the cell, while the valence electrons relax, without spin, and the atoms and the other core electrons are held. That cost less the 1s level's depth is set against its mean over eight O, or two atoms of that metal, drawn at random from the perfect cell, and the difference is added to the initial-state shift. A defect's cell is aligned with the perfect one on the levels of the half of the atoms that lie furthest from the defect. The atoms described are any hydroxyl's O, the nearest metal to any H on metal and, where electrons are trapped, the nearby metal or pair of metals whose spheres gain most s electrons in r²SCAN. Beside an H, those must also match the metals that hold the electrons in our DFT code. If that leaves no O or no metal, the most changed one is added, which is that within 4 Å whose 1s level the defect moves most, up or down. In, Ga and Zn count as bonded to O within 2.65, 2.35 and 2.5 Å, and to H within 2.45, 2.2 and 2.25, and H to O within 1.3.", "film's_making": "The film is modelled by 8 cubic, periodic and stoichiometric cells of 174 atoms, with no surface and no hydrogen of their own. A learned potential cooled each from a melt, at 10 K/ps from 1,900 to 700 K, at no pressure. r²SCAN relaxed the cells to zero pressure, though a cube keeps a shear stress of about 1 GPa, and aged them: it put a vacancy (neutral, and +2) or a proton at each O, or a hydride beside each metal atom, relaxed, undid that and relaxed again, and kept any form that was over 0.04 eV lower with no O–O or metal–metal bond. A wider search can still find lower ones. A sputtered or ALD film isn't made so, and its structure may differ.", "known_errors": "An initial-state shift can have the wrong sign beside a defect: in our first 450 or so defects, r²SCAN's hole added 0.4 to 1.0 eV at a hydroxyl, and took 0.3 to 1.0 eV from a metal with trapped electrons, 0.2 ± 0.1 from a hydride's metal and 0.1 ± 0.2 from an O beside a vacancy. Beside a charged defect that was alone, with no free carriers, the shifts would be roughly 0.2 eV higher for each positive charge and lower for each negative one, which can be 100% of them, and that isn't added. The few drawn atoms leave the zero of the shifts with a hole unsure by about 0.04 eV, or 8% of a shift of 0.5 eV. In five defects' cells, a cutoff of 600 eV or four k-points moved r²SCAN's shifts by at most 0.01 eV, or 2% of their mean size. Between gases, such shifts were within about 5% of those of PySCF with all electrons, though each metal had only two or three gases. No larger cell was tried, and no second code has repeated a film.", "lab_check": "Against hydroxyls' measured O 1s shifts in eight crystalline hydroxides and oxyhydroxides, r²SCAN's were 14% (0.16 eV) off on average, mostly too small, which passes our bar of 25%. LAK's and HSE06's were 12% off. In amorphous InGaZnO₄, ZnGa₂O₄ and ZnAl₂O₄, seven separations of O 1s from a metal's line, less the same in that metal's own oxide, were 92% (0.23 eV) off in r²SCAN, which misses that bar, though the sources themselves scatter by 0.1 to 0.3 eV. The shifts of metal–metal bonds in GaSe and InSe had the right sign and were 33% too small, but are too few for a test. No shift at a vacancy or a hydride was checked.", "series": "XPS shifts: oxygen vacancies in amorphous In–Ga–Zn oxide (In:Ga:Zn = 1:4:1)", "cell": {"name": "cell 5, site 136", "atoms_with_no_defect": "In12 Ga48 Zn12 O102", "side_Å": 12.86, "film's_density_g/cm³": 5.53}, "charge": "0", "metals_about_the_vacant_site_in_the_perfect_film": "InGa2", "atoms_within_4_Å_of_the_defect_or_described_below,_by_their_numbers_in_this_cell,_xyz_in_Å": "the vacant site: 0.00 0.00 0.00; In 11: -0.14 1.04 0.55; Ga 27: 0.47 -1.43 -0.38; O 101: -2.35 0.91 0.54; O 106: 1.20 0.66 2.30; O 80: 0.86 -2.13 1.49; O 105: -1.68 0.43 -2.23; O 123: -0.26 2.87 -0.83; O 112: -0.93 -2.77 -0.77; O 152: 1.71 -1.91 -1.63; Ga 28: -3.04 0.09 -0.94; O 136: 2.49 2.19 0.07; Ga 41: -0.72 2.06 -2.53; O 93: -0.28 2.89 1.76; Ga 14: 1.80 -1.09 2.69; O 111: 1.19 2.06 -2.76; Zn 69: -2.74 -2.71 0.35; Ga 42: -0.53 -3.16 2.24; O 147: 3.89 -0.59 -0.21; O 135: -0.99 -0.36 3.85", "about_this_form": ["The film doesn't go back once this defect is undone, so its changes include a lasting rearrangement."], "atoms": [{"line": "O 1s of atom 111", "is": "the most changed O within 4 Å", "neighbours_(and_how_many_O_each_metal_has)": "Ga at 1.83 Å (4 O), Ga at 1.92 Å (5 O), In at 2.12 Å (6 O)", "from_the_defect_Å": 3.65, "in_the_perfect_film": "Ga at 1.81 Å (4 O), Ga at 1.88 Å (5 O), Zn at 2.07 Å (5 O)", "moved_from_there_Å": 1.39, "initial-state_shift_in_r²SCAN_eV": 0.2, "of_which_the_change_from_the_perfect_film_eV": 0.8, "shift_with_the_hole_eV": {"r²SCAN": 0.14, "LAK": 0.15, "HSE06": 0.16}}, {"line": "In 3d of atom 11", "is": "a metal with a share of the trapped electrons", "neighbours": "O at 2.21, 2.22, 2.24 and 2.29 Å; nearest metal Ga at 2.71 Å", "from_the_defect_Å": 1.19, "in_the_perfect_film": "O at 2.12, 2.12, 2.13, 2.13 and 2.18 Å; nearest metal Ga at 3.13 Å", "moved_from_there_Å": 1.42, "s_electrons_gained_in_r²SCAN": 0.13, "initial-state_shift_in_r²SCAN_eV": 0.13, "of_which_the_change_from_the_perfect_film_eV": 0.09, "shift_with_the_hole_eV": {"r²SCAN": -0.36, "LAK": -0.38, "HSE06": -0.4}}, {"line": "Ga 2p of atom 27", "is": "a metal with a share of the trapped electrons", "neighbours": "O at 1.83, 1.98 and 2.03 Å; nearest metal In at 2.71 Å", "from_the_defect_Å": 1.55, "in_the_perfect_film": "O at 1.78, 1.84, 1.91 and 1.93 Å; nearest metal Ga at 3.15 Å", "moved_from_there_Å": 0.33, "s_electrons_gained_in_r²SCAN": 0.1, "initial-state_shift_in_r²SCAN_eV": 0.06, "of_which_the_change_from_the_perfect_film_eV": 0.07, "shift_with_the_hole_eV": {"r²SCAN": -0.46, "LAK": -0.51, "HSE06": -0.49}}], "other_atoms_within_4_Å": {"columns": "the atom (and its neighbours), its distance from the defect in Å, its initial-state shift in r²SCAN, and the change in that from the perfect film, in eV", "rows": ["O 101 (In2Ga) 2.57 -0.20 -0.15", "O 106 (In2GaZn) 2.68 -0.10 0.07", "O 80 (Ga3) 2.74 0.38 -0.35", "O 105 (Ga3) 2.82 0.50 0.15", "O 123 (In2Ga2, was InGa2Zn) 3.00 -0.09 -0.43", "O 112 (InGa2Zn) 3.02 0.34 -0.07", "O 152 (GaZn2) 3.04 -0.56 0.11", "Ga 28 (4 O) 3.18 0.19 0.03", "O 136 (In2Ga) 3.32 -0.12 0.01", "Ga 41 (5 O, was 4 O) 3.34 0.72 0.78", "O 93 (InGa2) 3.40 0.05 -0.33", "Ga 14 (4 O) 3.41 0.05 -0.20", "Zn 69 (4 O) 3.87 0.09 -0.07", "Ga 42 (4 O) 3.91 -0.18 -0.17", "O 147 (Ga2Zn) 3.94 -0.43 -0.27", "O 135 (Ga2Zn, was InGa2) 3.99 -0.68 -0.34"]}, "initial-state_shifts_in_r²SCAN_of_the_cell's_101_O": {"mean_change_from_the_perfect_film_of_the_12_within_4_Å_eV": -0.07, "greatest_eV": {"here": 1.15, "at_the_same_sites_in_the_perfect_film": 1.21}, "number_over_+0.8_eV": {"here": 5, "at_the_same_sites_in_the_perfect_film": 3}}, "mean_seconds_for_one_hole_on_16_vCPUs,_with_the_last_two_starting_from_r²SCAN's_orbitals": {"the start in PBEsol": 242, "r²SCAN": 360, "LAK": 413, "HSE06": 2972}, "run_times": ["r²SCAN ground state, with core levels and field gradients, in VASP, 2 runs (173 to 174 atoms): 331 to 490 s each on 16 vCPUs (AMD EPYC, Intel Xeon).", "single points with a core hole in r²SCAN, then LAK, then HSE06, in VASP, 3 runs (173 atoms): 3,429 to 4,386 s each on 16 vCPUs (AMD EPYC, Intel Xeon).", "LAK ground state, with core levels and field gradients, in VASP (173 atoms): 658 s on 16 vCPUs (Intel Xeon).", "HSE06 ground state, with core levels and field gradients, in VASP (173 atoms): 3,392 s on 16 vCPUs (Intel Xeon)."]}